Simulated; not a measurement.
{"title": "Co-reactant's ligand exchange, on α-cristobalite SiO₂(101) with 4.9 single silanols per nm²: first ZnMe₂ binds at O–H and loses Me as CH₄; and in this step H₂O replaces the grafted group's Me with OH, releasing CH₄", "sort": "co-reactant's ligand exchange", "process": "Steps of this sort occur in a co-reactant's half-cycle of atomic layer deposition. These molecules and this surface are one of many combinations that were calculated for comparison, and need not be a working process.", "equation": "O–ZnMe* + H₂O → O–Zn(OH)* + CH₄", "notation": "A star marks what is bound to the surface. The atoms before a grafted atom count the surface's hydrogens that its ligands have taken, and it may be bonded to more. Me is methyl.", "surface": "α-cristobalite SiO₂(101) with 4.9 single silanols per nm², carrying the product of O–H* + ZnMe₂ → O–ZnMe* + CH₄. Its Zn atom is bonded to one O of the face's own", "molecules": ["ZnMe₂, dimethylzinc", "H₂O, water", "CH₄, methane"], "series": [{"series": "on several surfaces: first ZnMe₂ binds at X–H and loses Me as CH₄; and in this step H₂O replaces the grafted group's Me with OH, releasing CH₄", "what_changes": "the surface", "here": "α-cristobalite SiO₂(101) with 4.9 single silanols per nm²"}, {"series": "on α-cristobalite SiO₂(101) with 4.9 single silanols per nm²: first MMe₂ binds at O–H and loses Me as CH₄; and in this step H₂O replaces the grafted group's Me with OH, releasing CH₄", "what_changes": "the central atom M", "here": "Zn"}, {"series": "on α-cristobalite SiO₂(101) with 4.9 single silanols per nm²: first ZnL₂ binds at O–H and loses L as HL; and in this step H₂O replaces the grafted group's L with OH, releasing HL", "what_changes": "the ligand L", "here": "Me"}, {"series": "on α-cristobalite SiO₂(101) with 4.9 single silanols per nm²: first ZnMe₂ binds at O–H and loses Me as CH₄; and in this step HY replaces the grafted group's Me with Y, releasing CH₄", "what_changes": "the molecule HY", "here": "H₂O"}, {"series": "on α-cristobalite SiO₂(101) with 4.9 single silanols per nm²: first ZnMe₂ binds at O–H and loses Me as CH₄; and in this step H₂O replaces the grafted group's Me with OH, releasing CH₄, with or without a helper, whose own adsorption counts in energies from the gas", "what_changes": "the helping molecule", "here": "none"}], "method": {"slab": "The slab was cut from the bulk crystal, with two sheets of tetrahedra. Its lowest layers are held at the bulk's places, and their cut bonds are capped with H. Its top was annealed with the learned potential PET-MAD-S 1.6, and r²SCAN+rVV10 then chose among several forms. The cell has r²SCAN+rVV10's own lattice constants. For this record DFT relaxed all but the 40 held atoms of the slab's 116 (ZnSi₃₂CH₁₈O₆₄), in a periodic cell of 12.86 by 12.86 Å at 99° (1.63 nm²) that is 25 Å high. Any DFT that went into making the slab beforehand, as for its lattice constants, was done in our DFT code, another plane-wave PAW code.", "dft": "Plane-wave PAW DFT in VASP 6.6.1, with a cutoff of 500 eV, the Γ point alone, Gaussian smearing of 0.01 eV and a dipole correction. Each gas is one molecule in a box, at the same cutoff. The PAW datasets are VASP's C_GW_new, H_GW, O_GW_new, Si and Zn_GW, whose projectors are applied in real space on slabs. Structures were converged on r²SCAN+rVV10's own forces, to 0.03 eV/Å unless a doubt says otherwise, by our optimiser, in which a learned potential only chooses the next point. Each energy is then a single point from a fresh start, with its total moment held at a whole number. Where a closed shell on a slab had orbitals that polarise easily, or a narrow gap, a start with opposed moments was tried too, and a triplet if that won, if the gap was narrow or, in r²SCAN+rVV10, if one atom had filled and empty levels close together. A molecule with a small gap was tried at other total moments. Other methods began from r²SCAN+rVV10's moments, and on a slab kept an open shell's total. The lowest state is given, and that search can miss a lower one. The values in HSE06-D3(BJ), rev-vdW-DF2 and RPBE are such single points on r²SCAN+rVV10's structures, and not those methods' own minima or saddles. RPBE has no dispersion term, so can put a state that dispersion binds, as it does a large adsorbed molecule, far too high. Short launches in RPBE start each run, seed its spins, and print the charges of r²SCAN+rVV10's orbitals, which they then hold still. Their energies and forces, of which VASP can warn, aren't used.", "search": "Paths were searched with the potential PET-MAD (PET-MAD-S 1.6, learned from r²SCAN without spin), with D3(BJ) added. From 3 choices of reacting atoms it relaxed 194 poses with the bonds half made, tried to climb from 32 of them to saddles, and drove the bonds from 20 other starts, and found 51 paths, repeats included. The choices were of these sorts: at the grafted Zn, with the molecule's hydrogen going straight to the Me; at the grafted Zn, with the molecule's proton passed on by an OH bonded to one Si. A second learned potential made 151 further searches for saddles and relaxed 200 poses of the adsorbed gas. 9 of the lowest paths were then tried in DFT. The record gives one that runs downhill from the gas if there is one, and otherwise the lowest, preferring those without side reactions. Each saddle has a negative curvature in DFT, and was followed down on both sides. A lower path, or another reaction altogether, may exist. Any barrier between the gas and the path's start wasn't searched for in DFT.", "clusters": "A value “on a cluster” is the slab's in HSE06-D3(BJ), plus the named method's less HSE06-D3(BJ)'s on CH10O3SiZn, which is cut from each structure around the reacting atoms, with H on its 4 cut bonds. A gas is its own cluster. Those runs are PySCF's, all-electron and scalar-relativistic (X2C), with density fitting and no counterpoise correction. The functionals are in x2c-TZVPPall with added diffuse functions, and the VV10 and rVV10 terms are evaluated on densities that were converged without them. CCSD(T) is on restricted Hartree–Fock orbitals in x2c-TZVPPall, with a frozen core, and without the empty natural orbitals that MP2 and HSE06 hardly fill. MP2 adds those orbitals and the step to x2c-QZVPPall with diffuse functions, without extrapolating. Whatever the cluster leaves out, such as most of a molecule's binding by dispersion, stays the hybrid's. As a test of the cut, the change from r²SCAN+rVV10 to HSE06-D3(BJ) in the barrier differs by 0.03 eV between cluster and slab, or 3% of that value. In six other cases, ωB97M-V's values on a cluster lay a mean 0.07 eV (6%) from its values on the whole slab in our DFT code, mostly binding more, and 0.19 eV (25%) for one adsorption.", "zero_point_terms": "They are harmonic, from the vibrations of 12 atoms at and around the reacting bonds, with all the others held. Each is for r²SCAN+rVV10's own states, and needn't suit a method whose value is between others. DFT's are from central differences of 0.03 Å, which soften the turning of an X–H, so that a free H₂'s or HF's reads up to about 200i cm⁻¹. "}, "known_errors": ["This sort of step missed our check against measurements. Against 4 measured apparent activation energies, of silanes with silica's OH and of water with Al–CH₃, with zero-point terms added, r²SCAN+rVV10 was off by 0.27 eV on average (31% of their mean size), and too low in 2. On the same structures the error was 0.26 eV (30%) in HSE06-D3(BJ), 0.28 eV (33%) in rev-vdW-DF2, 0.48 eV (56%) in RPBE. Of 5 differences over 0.3 eV between those cases, r²SCAN+rVV10 had the right sign in 3, and was off by 0.45 eV (55%) on average. One reference was measured in supercritical CO₂, and one is our slope through two measured rates. No barrier of a metal precursor, or on a nitride, was checked. As a rough test of energies, one molecule's ligand exchanges in r²SCAN+rVV10 released this share of a whole cycle's measured heat, which includes the film's condensation: 72% for Al₂O₃. These checks, and any counts of repeated searches, are from calculations in our DFT code, another code. On our DFT code's structures for 81 cases, VASP's barriers and energies differed from that code's by a mean 0.016 eV in r²SCAN+rVV10 (1.4% of their mean size), by 0.009 eV or less in HSE06-D3(BJ) and RPBE (under 1%), and by 0.031 eV in rev-vdW-DF2 (3%). In the 38 quickest of 64 cases that were repeated whole, r²SCAN+rVV10's values differed by a median 0.013 eV (1%). But three of those searches ended with another path or site, and had values up to fourfold, or 1.5 eV, apart.", "In 97 random steps of this kind, searched with one potential, a second search with twice the tries found a path more than 0.1 eV lower, or one with no barrier, in 16, where barriers averaged 0.9 eV. Three slower ones hadn't ended, and neither search can find a mechanism that wasn't among its routes.", "In our DFT code, a finer k-mesh moved barriers and reaction energies by under 0.01 eV on average (under 1%), and by 0.17 eV at most.", "Energies are electronic ones, extrapolated to no smearing, with no zero-point, thermal or entropy terms and no spin–orbit coupling. They hold for this slab and coverage, and the slab's size wasn't varied for this case."], "reacting_bonds": {"site_and_mechanism": "at the grafted Zn, with the molecule's proton passed on by an OH bonded to one Si", "bonds_to_form": ["Zn112–O117", "H118–O104", "H108–C113"], "bonds_to_break": ["O117–H118", "O104–H108", "Zn112–C113"]}, "outcome": "Two saddles were found on the path.", "values": [{"quantity": "barrier", "definition": "The energy of saddle 1 less that of the adsorbed complex. It's the path's largest rise from a minimum to a later saddle. The path itself starts 0.14 eV above the latter, and no barrier between those two was calculated.", "eV": {"r²SCAN+rVV10": 1.13, "CCSD(T) on a cluster": 1.23, "HSE06-D3(BJ)": 1.22, "rev-vdW-DF2": 1.21, "RPBE": 1.34, "ωB97M-V on a cluster": 1.29}, "agreement": "The slab's 3 methods with dispersion span 0.09 eV, or 8% of r²SCAN+rVV10's value.", "zero_point_term_to_add_eV": {"r²SCAN+rVV10": -0.15}}, {"quantity": "saddle's energy from the gas", "definition": "The energy of saddle 1 less that of the reactants apart. It's negative where the saddle lies below the gas's level.", "eV": {"r²SCAN+rVV10": 0.29, "CCSD(T) on a cluster": 0.45, "HSE06-D3(BJ)": 0.43, "rev-vdW-DF2": 0.47, "RPBE": 0.99, "ωB97M-V on a cluster": 0.51}, "agreement": "The slab's 3 methods with dispersion agree on the sign, and span 0.18 eV, or 62% of r²SCAN+rVV10's value. RPBE, without dispersion, has the same sign as r²SCAN+rVV10.", "zero_point_term_to_add_eV": {"r²SCAN+rVV10": -0.01}}, {"quantity": "reverse barrier", "definition": "The energy of saddle 1 less that of intermediate 2. It's the largest such rise on the way back from the path's end.", "eV": {"r²SCAN+rVV10": 1.45, "CCSD(T) on a cluster": 1.62, "HSE06-D3(BJ)": 1.46, "rev-vdW-DF2": 1.37, "RPBE": 1.56, "ωB97M-V on a cluster": 1.58}, "agreement": "The slab's 3 methods with dispersion span 0.09 eV, or 6% of r²SCAN+rVV10's value.", "zero_point_term_to_add_eV": {"r²SCAN+rVV10": -0.14}}, {"quantity": "adsorption energy", "definition": "The energy of the adsorbed complex less that of the reactants apart. It's negative where the gas binds, before it reacts. Only places near the reacting sites were searched.", "eV": {"r²SCAN+rVV10": -0.84, "CCSD(T) on a cluster": -0.79, "HSE06-D3(BJ)": -0.78, "rev-vdW-DF2": -0.75, "RPBE": -0.35, "ωB97M-V on a cluster": -0.78}, "agreement": "The slab's 3 methods with dispersion agree on the sign, and span 0.09 eV, or 11% of r²SCAN+rVV10's value. RPBE, without dispersion, has the same sign as r²SCAN+rVV10.", "zero_point_term_to_add_eV": {"r²SCAN+rVV10": 0.14}}, {"quantity": "reaction energy", "definition": "The energy of the products apart less that of the reactants apart. It's negative where the step releases energy. The surface after was relaxed from this path's end, and may not be in its lowest form.", "eV": {"r²SCAN+rVV10": -0.53, "CCSD(T) on a cluster": -0.51, "HSE06-D3(BJ)": -0.44, "rev-vdW-DF2": -0.45, "RPBE": -0.44, "ωB97M-V on a cluster": -0.47}, "agreement": "The slab's 3 methods with dispersion agree on the sign, and span 0.09 eV, or 17% of r²SCAN+rVV10's value. RPBE, without dispersion, has the same sign as r²SCAN+rVV10.", "zero_point_term_to_add_eV": {"r²SCAN+rVV10": 0.04}}, {"quantity": "reaction energy to the lowest product found", "definition": "The same equation's energy, to the lowest product found, which DFT relaxed from a like state that this or another case had reached on the same face. This case's series take this value. In it Zn112 is bonded to O98, O117 and O105; O117 is bonded to H119 and Zn112.", "eV": {"r²SCAN+rVV10": -0.93, "HSE06-D3(BJ)": -0.83, "rev-vdW-DF2": -0.79, "RPBE": -0.63}, "agreement": "The slab's 3 methods with dispersion agree on the sign, and span 0.14 eV, or 15% of r²SCAN+rVV10's value. RPBE, without dispersion, has the same sign as r²SCAN+rVV10."}, {"quantity": "reaction energy before anything leaves", "definition": "The energy of the path's end less that of the reactants apart.", "eV": {"r²SCAN+rVV10": -0.68, "CCSD(T) on a cluster": -0.67, "HSE06-D3(BJ)": -0.55, "rev-vdW-DF2": -0.52, "RPBE": -0.18, "ωB97M-V on a cluster": -0.6}, "agreement": "The slab's 3 methods with dispersion agree on the sign, and span 0.16 eV, or 24% of r²SCAN+rVV10's value. RPBE, without dispersion, has the same sign as r²SCAN+rVV10.", "zero_point_term_to_add_eV": {"r²SCAN+rVV10": 0.07}}, {"quantity": "desorption energy of what leaves", "definition": "The energy of the products apart less that of the path's end. It includes the surface's relaxation afterwards, and no barrier to it was searched for.", "eV": {"r²SCAN+rVV10": 0.14, "CCSD(T) on a cluster": 0.15, "HSE06-D3(BJ)": 0.12, "rev-vdW-DF2": 0.07, "RPBE": -0.26, "ωB97M-V on a cluster": 0.13}, "agreement": "The slab's 3 methods with dispersion agree on the sign, and span 0.07 eV, or 50% of r²SCAN+rVV10's value. RPBE, without dispersion, has the opposite sign to r²SCAN+rVV10.", "zero_point_term_to_add_eV": {"r²SCAN+rVV10": -0.03}}], "rate_constants": {"about": "log₁₀ of rates in s⁻¹ over one saddle at one site, by harmonic transition-state theory. Each takes its method's energies, and r²SCAN+rVV10's quantum vibrations of the atoms that the zero-point terms cover, with those under 50 cm⁻¹ raised to that. The spread is that of the methods with dispersion. It isn't the whole error, since tunnelling, other paths, anharmonic motion and the other atoms' entropy are left out. None is given where a barrier is too low for the theory, or from a molecule that the method binds by under 3kT. They haven't been checked against measurements, and aren't rates of growth or etching.", "tables": [{"of": "From the gas over saddle 1. It's for a free site and an ideal gas at 1 Torr, and holds while adsorbed molecules mostly desorb again. None is given where they would mostly fill the site.", "rates": [{"celsius": 100, "log10_per_second": {"r²SCAN+rVV10": -1.8, "CCSD(T) on a cluster": -4.0, "HSE06-D3(BJ)": -3.8, "rev-vdW-DF2": -4.2, "RPBE": -11.4, "ωB97M-V on a cluster": -4.8}, "spread_in_decades": 3.0}, {"celsius": 200, "log10_per_second": {"r²SCAN+rVV10": -1.1, "CCSD(T) on a cluster": -2.8, "HSE06-D3(BJ)": -2.7, "rev-vdW-DF2": -3.0, "RPBE": -8.7, "ωB97M-V on a cluster": -3.5}, "spread_in_decades": 2.4}, {"celsius": 300, "log10_per_second": {"r²SCAN+rVV10": -0.7, "CCSD(T) on a cluster": -2.1, "HSE06-D3(BJ)": -1.9, "rev-vdW-DF2": -2.2, "RPBE": -6.9, "ωB97M-V on a cluster": -2.6}, "spread_in_decades": 1.9}, {"celsius": 400, "log10_per_second": {"r²SCAN+rVV10": -0.3, "CCSD(T) on a cluster": -1.5, "HSE06-D3(BJ)": -1.4, "rev-vdW-DF2": -1.6, "RPBE": -5.6, "ωB97M-V on a cluster": -2.0}, "spread_in_decades": 1.7}]}, {"of": "From the adsorbed complex over saddle 1. The molecule can desorb instead, so this doesn't rank gases by how readily they react.", "rates": [{"celsius": 100, "log10_per_second": {"r²SCAN+rVV10": -0.3, "CCSD(T) on a cluster": -1.7, "HSE06-D3(BJ)": -1.5, "rev-vdW-DF2": -1.4, "RPBE": -3.2, "ωB97M-V on a cluster": -2.5}, "spread_in_decades": 2.2}, {"celsius": 200, "log10_per_second": {"r²SCAN+rVV10": 2.6, "CCSD(T) on a cluster": 1.5, "HSE06-D3(BJ)": 1.6, "rev-vdW-DF2": 1.7, "RPBE": 0.3, "ωB97M-V on a cluster": 0.8}, "spread_in_decades": 1.8}, {"celsius": 300, "log10_per_second": {"r²SCAN+rVV10": 4.4, "CCSD(T) on a cluster": 3.5, "HSE06-D3(BJ)": 3.6, "rev-vdW-DF2": 3.7, "RPBE": 2.5, "ωB97M-V on a cluster": 3.0}, "spread_in_decades": 1.4}, {"celsius": 400, "log10_per_second": {"r²SCAN+rVV10": 5.8, "CCSD(T) on a cluster": 5.0, "HSE06-D3(BJ)": 5.1, "rev-vdW-DF2": 5.1, "RPBE": 4.1, "ωB97M-V on a cluster": 4.5}, "spread_in_decades": 1.3}]}, {"of": "Backwards from intermediate 2 over saddle 1. The molecule can desorb instead, so this doesn't rank gases by how readily they react.", "rates": [{"celsius": 100, "log10_per_second": {"r²SCAN+rVV10": -5.9, "CCSD(T) on a cluster": -8.2, "HSE06-D3(BJ)": -6.1, "rev-vdW-DF2": -4.9, "RPBE": null, "ωB97M-V on a cluster": -7.7}, "spread_in_decades": 3.3}, {"celsius": 200, "log10_per_second": {"r²SCAN+rVV10": -2.2, "CCSD(T) on a cluster": -4.0, "HSE06-D3(BJ)": -2.3, "rev-vdW-DF2": -1.4, "RPBE": null, "ωB97M-V on a cluster": -3.6}, "spread_in_decades": 2.6}, {"celsius": 300, "log10_per_second": {"r²SCAN+rVV10": 0.3, "CCSD(T) on a cluster": -1.3, "HSE06-D3(BJ)": 0.1, "rev-vdW-DF2": 0.9, "RPBE": null, "ωB97M-V on a cluster": -0.9}, "spread_in_decades": 2.2}, {"celsius": 400, "log10_per_second": {"r²SCAN+rVV10": 2.0, "CCSD(T) on a cluster": 0.7, "HSE06-D3(BJ)": 1.9, "rev-vdW-DF2": 2.5, "RPBE": null, "ωB97M-V on a cluster": 1.0}, "spread_in_decades": 1.8}]}]}, "notes": ["Where two minima follow each other on the path, the saddle between them wasn't located. They can differ in conformation or in bonding.", "This hydroxide can react further. The reaction energy leaves that out.", "HSE06-D3(BJ)'s exact exchange is on VASP's coarser grid (PRECFOCK = Fast). "], "states": {"about": "All of these are r²SCAN+rVV10's, unless a key names another method. An atom's number is its place in the cell, and a bonded neighbour is any atom within about 1.3 times the sum of the covalent radii, which at a saddle can be a mere contact. Energies count from the surface before the step, with any arriving gas far away. An imaginary wavenumber is from DFT's curvature along a direction that the optimiser's model gave, so its size is roughly a lower limit. Stiff vibrations are the harmonic ones above 1300 cm⁻¹, of the atoms around the reacting bonds alone. A slab's gap and edges are those of the whole thin slab at its k-points, surface states and underside included, so they aren't the material's own. Where a molecule has no bound empty level, its LUMO is a state of its box. The dipole is the whole cell's, and is positive where its positive end is on top. Bader's charges are from VASP's smooth valence density, in basins that critic2 found, and in tests lay up to 0.23 e from those of our DFT code (about 6% of Si's, and 10% of H's). ", "in_order": [{"state": "the surface before the step", "is": "a minimum", "lengths_Å": {"H108–C113": 3.03, "O104–H108": 0.96, "Zn112–C113": 1.9}, "stiff_vibrations_per_cm": [1445, 1450, 3025, 3110, 3121, 3795], "bonded_neighbours_Å": {"O104": "H108 0.96, Si81 1.64", "H108": "O104 0.96", "Zn112": "O98 1.83, C113 1.90", "C113": "H115 1.09, H114 1.09, H116 1.09, Zn112 1.90"}, "bader_charges_e": {"O104": -1.45, "H108": 0.66, "Zn112": 1.01, "C113": -0.39}, "gap_eV": {"r²SCAN+rVV10": 5.62, "HSE06-D3(BJ)": 6.36}, "band_edges_from_the_vacuum_eV": {"r²SCAN+rVV10": {"highest_filled": -7.17, "lowest_empty": -1.55}, "HSE06-D3(BJ)": {"highest_filled": -7.76, "lowest_empty": -1.4}}, "dipole_e_Å": 0.06}, {"state": "the arriving gas", "is": "a molecule of H₂O", "lengths_Å": {"O117–H118": 0.96}, "stiff_vibrations_per_cm": [1629, 3778, 3882], "bonded_neighbours_Å": {"O117": "H118 0.96, H119 0.96", "H118": "O117 0.96"}, "bader_charges_e": {"O117": -1.25, "H118": 0.62}, "homo_lumo_gap_eV": {"r²SCAN+rVV10": 7.19, "HSE06-D3(BJ)": 7.95}}, {"state": "the adsorbed complex", "is": "a minimum off the path, the lowest that was found with the gas whole, which may lie at another site", "energy_eV": -0.84, "lengths_Å": {"O117–H118": 0.96, "O117–H101": 1.77, "H119–O106": 1.78}, "bonded_neighbours_Å": {"H101": "O97 0.98", "O106": "H110 0.97, Si83 1.64", "O117": "H118 0.96, H119 0.98", "H118": "O117 0.96", "H119": "O117 0.98"}, "bader_charges_e": {"H101": 0.7, "O106": -1.49, "O117": -1.32, "H118": 0.66, "H119": 0.68, "sum over the atoms from the gas": 0.02}, "gap_eV": {"r²SCAN+rVV10": 5.53, "HSE06-D3(BJ)": 6.27}, "dipole_e_Å": 0.28}, {"state": "the path's start", "is": "a minimum", "energy_eV": -0.7, "lengths_Å": {"Zn112–O117": 2.15, "H118–O104": 2.62, "H108–C113": 3.03, "O117–H118": 0.96, "O104–H108": 0.97, "Zn112–C113": 1.92}}, {"state": "saddle 1", "is": "a saddle", "energy_eV": 0.29, "lengths_Å": {"Zn112–O117": 2.06, "H118–O104": 2.49, "H108–C113": 1.44, "O117–H118": 0.97, "O104–H108": 1.23, "Zn112–C113": 2.07}, "angles_deg": {"H118–O117–Zn112": 102, "C113–Zn112–O117": 110, "O117–H118–O104": 107, "H108–O104–H118": 93, "O104–H108–C113": 166, "Zn112–C113–H108": 58}, "imaginary_wavenumber_per_cm": 1281, "bonded_neighbours_Å": {"O104": "H108 1.23, Si81 1.60, Zn112 2.16", "H108": "O104 1.23, Zn112 1.79", "Zn112": "H108 1.79, O98 1.85, O117 2.06, O104 2.16, C113 2.07", "C113": "H116 1.09, H114 1.09, H115 1.10, Zn112 2.07", "O117": "H118 0.97, H119 0.99, Zn112 2.06", "H118": "O117 0.97"}, "bader_charges_e": {"O104": -1.49, "H108": 0.49, "Zn112": 1.23, "C113": -0.43, "O117": -1.3, "H118": 0.68}, "gap_eV": {"r²SCAN+rVV10": 5.41, "HSE06-D3(BJ)": 6.25}, "dipole_e_Å": 0.29}, {"state": "intermediate 1", "is": "a minimum", "energy_eV": -1.09, "lengths_Å": {"Zn112–O117": 2.08, "H118–O104": 2.76, "H108–C113": 1.1, "O117–H118": 0.97, "O104–H108": 2.8, "Zn112–C113": 2.58}, "other_bonds_since_the_reactants": "O104–Zn112 formed"}, {"state": "intermediate 2", "is": "a minimum", "energy_eV": -1.16, "lengths_Å": {"Zn112–O117": 2.07, "H118–O104": 2.8, "H108–C113": 1.09, "O117–H118": 0.97, "O104–H108": 2.88, "Zn112–C113": 2.63}, "bonded_neighbours_Å": {"O104": "Si81 1.59, Zn112 1.85", "H108": "C113 1.09", "Zn112": "O98 1.83, O104 1.85, O117 2.07", "C113": "H115 1.09, H116 1.09, H108 1.09, H114 1.10", "O117": "H118 0.97, H119 0.99, Zn112 2.07", "H118": "O117 0.97"}, "bader_charges_e": {"O104": -1.47, "H108": -0.02, "Zn112": 1.3, "C113": 0.08, "O117": -1.3, "H118": 0.67}, "gap_eV": {"r²SCAN+rVV10": 5.6, "HSE06-D3(BJ)": 6.58}, "dipole_e_Å": 0.44, "other_bonds_since_the_reactants": "O104–Zn112 formed"}, {"state": "saddle 2", "is": "a saddle", "energy_eV": -0.5, "lengths_Å": {"Zn112–O117": 1.91, "H118–O104": 1.18, "H108–C113": 1.1, "O117–H118": 1.27, "O104–H108": 2.74, "Zn112–C113": 2.55}, "angles_deg": {"H118–O117–Zn112": 74, "C113–Zn112–O117": 101, "O117–H118–O104": 144, "H108–O104–H118": 93, "O104–H108–C113": 138, "Zn112–C113–H108": 59}, "imaginary_wavenumber_per_cm": 762, "bonded_neighbours_Å": {"O104": "H118 1.18, Si81 1.62, Zn112 2.08", "H108": "C113 1.10", "Zn112": "O98 1.82, O117 1.91, O104 2.08", "C113": "H115 1.09, H116 1.09, H114 1.10, H108 1.10", "O117": "H119 0.96, Zn112 1.91", "H118": "O104 1.18"}, "bader_charges_e": {"O104": -1.47, "H108": -0.02, "Zn112": 1.3, "C113": -0.04, "O117": -1.26, "H118": 0.65}, "gap_eV": {"r²SCAN+rVV10": 5.9, "HSE06-D3(BJ)": 7.03}, "dipole_e_Å": 0.2}, {"state": "the path's end", "is": "a minimum", "energy_eV": -0.68, "lengths_Å": {"Zn112–O117": 1.79, "H118–O104": 0.97, "H108–C113": 1.09, "O117–H118": 2.11, "O104–H108": 3.31, "Zn112–C113": 2.92}, "bonded_neighbours_Å": {"O104": "H118 0.97, Si81 1.64, Zn112 2.20", "H108": "C113 1.09", "Zn112": "O117 1.79, O98 1.81, O104 2.20", "C113": "H114 1.09, H115 1.09, H116 1.09, H108 1.09", "O117": "H119 0.96, Zn112 1.79", "H118": "O104 0.97"}, "bader_charges_e": {"O104": -1.47, "H108": 0.01, "Zn112": 1.28, "C113": -0.05, "O117": -1.23, "H118": 0.7}, "gap_eV": {"r²SCAN+rVV10": 5.3, "HSE06-D3(BJ)": 6.45}, "dipole_e_Å": 0.04}, {"state": "the surface after the step", "is": "a minimum", "lengths_Å": {"Zn112–O117": 1.78, "H118–O104": 0.97, "O117–H118": 2.38}, "stiff_vibrations_per_cm": [3762, 3832], "bonded_neighbours_Å": {"O104": "H118 0.97, Si81 1.64, Zn112 2.20", "Zn112": "O117 1.78, O98 1.81, O104 2.20", "O117": "H119 0.96, Zn112 1.78", "H118": "O104 0.97"}, "bader_charges_e": {"O104": -1.43, "Zn112": 1.26, "O117": -1.27, "H118": 0.66}, "gap_eV": {"r²SCAN+rVV10": 5.14, "HSE06-D3(BJ)": 6.27}, "band_edges_from_the_vacuum_eV": {"r²SCAN+rVV10": {"highest_filled": -7.01, "lowest_empty": -1.87}, "HSE06-D3(BJ)": {"highest_filled": -7.93, "lowest_empty": -1.66}}, "dipole_e_Å": -0.07}, {"state": "the leaving gas", "is": "a molecule of CH₄", "lengths_Å": {"H108–C113": 1.09}, "bonded_neighbours_Å": {"H108": "C113 1.09", "C113": "H115 1.09, H108 1.09, H114 1.09, H116 1.09"}, "bader_charges_e": {"H108": -0.05, "C113": 0.07}, "homo_lumo_gap_eV": {"r²SCAN+rVV10": 9.68, "HSE06-D3(BJ)": 10.15}}]}, "structures": {"about": "Positions in Å of the reacting groups and the atoms that hold them, with the vacuum along +z. The slab is periodic in its plane, so two bonded atoms may be printed a cell apart. The minima and saddles are r²SCAN+rVV10's.", "the path's start": "Si81 4.99 12.25 12.73; O98 1.32 11.60 13.73; O104 4.71 11.55 14.18; H108 5.07 10.67 14.33; Zn112 2.45 11.12 15.17; C113 3.07 9.81 16.43; H114 3.91 10.21 17.01; H115 2.28 9.54 17.14; H116 3.40 8.90 15.93; O117 2.75 13.14 15.85; H118 3.70 13.31 15.84; H119 2.32 13.83 15.31", "saddle 1": "Si81 5.04 12.28 12.83; O98 1.31 11.54 13.75; O104 4.79 11.74 14.31; H108 4.42 10.85 15.07; Zn112 2.74 11.44 14.92; C113 3.75 10.04 16.06; H114 4.48 10.31 16.83; H115 2.80 9.94 16.60; H116 3.97 9.06 15.65; O117 2.82 13.30 15.81; H118 3.75 13.54 15.68; H119 2.29 13.94 15.29", "saddle 2": "Si81 5.05 12.30 12.78; O98 1.32 11.45 13.79; O104 4.82 11.63 14.23; H108 3.44 9.44 15.14; Zn112 2.83 11.52 14.81; C113 2.65 9.21 15.87; H114 2.27 10.07 16.43; H115 1.83 8.72 15.35; H116 3.11 8.54 16.59; O117 3.80 12.47 16.16; H118 4.64 12.23 15.23; H119 3.59 13.40 16.27", "the path's end": "Si81 5.03 12.32 12.72; O98 1.41 11.46 13.79; O104 4.76 11.59 14.17; H108 3.00 8.92 15.04; Zn112 2.73 11.46 15.03; C113 2.19 8.68 15.73; H114 2.39 9.11 16.71; H115 1.23 9.04 15.34; H116 2.15 7.59 15.81; O117 3.64 11.86 16.52; H118 5.11 11.94 15.00; H119 3.13 12.10 17.29"}, "run_times": ["search for the lowest product with the learned potential PET-MAD and D3(BJ), 2 runs (119 to 121 atoms): 494 to 933 s each on 16 vCPUs (AMD EPYC).", "first guesses at the step's saddles with the learned potential PET-MAD and D3(BJ), 2 runs (119 to 121 atoms): 381 to 495 s each on 16 vCPUs (AMD EPYC).", "relaxations with a learned potential, and not DFT, 3 runs (114 to 119 atoms): 32 to 53 s each on one shared H100.", "checks of the proposed structures with the learned potential PET-MAD and D3(BJ), 3 runs (119 to 121 atoms): 53 to 188 s each on 8 vCPUs (AMD EPYC, Intel Xeon).", "search for the step's paths with the learned potential PET-MAD and D3(BJ) (119 atoms): 3,539 s on 16 vCPUs (AMD EPYC).", "searches for saddles and their ends with a learned potential, and not DFT, 3 runs (119 atoms): 8 to 186 s each on one shared H100.", "single points of a molecule or a capped cluster in HSE06-D3(BJ), ωB97M-V, r²SCAN+rVV10, in a triple-zeta basis, in PySCF, 9 runs (3 to 16 atoms): 14 to 111 s each on 8 vCPUs (AMD EPYC, Intel Xeon).", "CCSD(T) of a molecule or a capped cluster in a triple-zeta basis, with MP2 in a quadruple-zeta one, in PySCF, 4 runs (3 to 13 atoms): 9 to 258 s each on 8 vCPUs (AMD EPYC, Intel Xeon).", "CCSD(T) of a molecule or a capped cluster in a triple-zeta basis, with MP2 in a quadruple-zeta one, in PySCF, 5 runs (16 atoms): 308 to 758 s each on 16 vCPUs (AMD EPYC, Intel Xeon)."]}